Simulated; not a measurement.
{"formula": "TlMoF6", "space_group": "C2/m", "property": "magnetic ground state among collinear orders", "method": {"name": "r²SCAN+U (U = 2.7 eV on Mo)", "program": "dft", "known_error": "On oxides and halides with a U in our tests, it told rightly whether a magnet has a net moment or is an antiferromagnet in 158 of 184, missed measured ordered moments by 0.3 μB on average, and gave an order to 10 of 11 that really have none. Its competing phases and elements may have used any of our builds. Put on one zero, their energies agreed within 0.13 meV per atom in nine of ten, but about one magnetic run in fifty ended in another state."}, "notes": ["The moments are spins alone, and a site's is that within a sphere whose radius is about 0.4 of its atom's shortest bond. That holds only a third to three quarters of a 4d or 5d ion's spin.", "A label such as F1 counts that element's sites, in the structure's order.", "The values with spin–orbit coupling rest on a further run, with no atom moved and the spins started along c. All the others leave it out.", "The gap in r²SCAN+U may be too narrow, but a U on Mo or W can also open a gap in a crystal that is really a metal.", "A U can give moments to a compound with one d electron that really has none, as it does the metal SrVO₃, and VO₂, whose ions really pair.", "With a U, an order of the d orbitals can distort a crystal far more than it really does."], "caution": "Some of these results are doubtful; see the notes after them.", "structure": {"cell": {"a": 6.875, "b": 7.851, "c": 5.019, "beta": 101.13}, "sites": [["Tl", "2a", 0, 0, 0], ["Mo", "2d", 0, 0.5, 0.5], ["F", "4i", 0.2396, 0, 0.5816], ["F", "8j", 0.0847, 0.3279, 0.7568]], "relaxed_in": "r²SCAN+U (U = 2.7 eV on Mo)", "starting_structure": "a calculated one, made by putting other elements into a structure from the Materials Project or the Crystallography Open Database and relaxing it with the learned potential PET-OMat"}, "values": {"magnetic_order": "ferromagnetic", "kind_of_order_is_decided_in_this_method": false, "net_moment_μB_per_formula_unit": 1.0, "magnetisation_T": 0.088, "site_moments_μB": {"Mo": 0.53, "F1": 0.03}, "with_spin_orbit": {"sizes_of_spin_moments_μB": {"Mo": 0.53}, "net_spin_moment_μB_per_formula_unit": 0.99}, "without_it_on_the_same_k_points": {"sizes_of_spin_moments_μB": {"Mo": 0.53}, "net_spin_moment_μB_per_formula_unit": 1.0}, "list_of_orders": [{"order": "spins opposed in all of the Mo–Mo pairs at 5.02 Å and all at 5.22 Å", "energy_meV_per_magnetic_atom": -0.2}, {"order": "spins opposed in all of the Mo–Mo pairs at 5.02 Å and half at 5.22 Å", "energy_meV_per_magnetic_atom": -0.1}, {"order": "spins opposed in all of the Mo–Mo pairs at 5.02 Å and none at 5.22 Å", "energy_meV_per_magnetic_atom": -0.1}, {"order": "spins opposed in none of the Mo–Mo pairs at 5.02 Å and half at 5.22 Å", "energy_meV_per_magnetic_atom": 0.0}, {"order": "parallel spins", "energy_meV_per_magnetic_atom": 0}]}, "ground_state": {"method": "r²SCAN+U", "program": "dft", "energy_above_hull_meV_per_atom": 6}, "notes_on_the_results": {"notes": ["By their coarse meshes of k-points, the list's energies can be several meV off.", "The lowest orders that were compared lie within 1 meV per magnetic atom of each other, so in this method the crystal would order only below about 10 K, if at all, unless other pairs of spins couple more strongly.", "The crystal's relaxation began in space group R-3m with 8 atoms in the primitive cell, and didn't keep that symmetry.", "The crystal lies 6 meV per atom above another structure of this formula, one built by analogy with a form of KCrF₆, in space group P-1.", "The magnetic order is undecided, since the lowest states are too close to rank with confidence. One of them has opposed spins and no net moment, and the values are for another.", "No state is clearly lower than this one, of those found from seven collinear starts. The list's distances and energies, per Mo, are from rougher runs with fewer k-points, on the structure relaxed from parallel spins. With the full k-points, and relaxed only where that promised a gain, the best other state lies 0.2 meV per Mo lower. That is so slight that parallel spins are shown by convention. The gap depends on the order: in r²SCAN+U and on the same k-points, another state, with opposed spins and no net moment, has a gap that is 0.14 eV wider. The list leaves out further states, from 0.0 up.", "The electrons with a U may settle in several states, and this is the lowest that a search found in this cell. The orbitals with a U have less symmetry than the starting structure, and the atoms were free to follow. A run that starts from free atoms' orbitals, with high parallel spins, ends instead in another insulating state. That lies 2 meV per atom above the lowest state that a search of the orbitals finds, with both on a starting guess that a learned potential had relaxed and DFT hadn't."]}}